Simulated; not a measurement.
{"formula": "K2HgI3Br", "space_group": "Ama2", "property": "orbital make-up of the electronic states", "method": {"name": "r²SCAN+rVV10, with Löwdin's projections of the states", "program": "our DFT code", "known_error": "In our tests on 61 crystals, our DFT code and VASP agreed within 0.05 eV on a centre and 1 point on a share nine times in ten, but another choice of orbitals often changes a share by 10 to 60% of itself, and typically moves a centre by 0.1 eV, or by 0.3 for an early metal's d and 0.7 for a metal's p."}, "notes": ["Our DFT code projects the states on free atoms' orbitals, made orthogonal by Löwdin's method, and our own script averages over energy, so counts and shares are approximate.", "A shell's centre is the mean energy of the middle 80% of its filled states, over all its element's atoms, and its marks are the means around their 10% and 90% points. Its count includes its share of the bonds, so a formally empty shell has one too.", "Energies are from the valence-band top, and states are counted down to −17 eV. A shell may have gaps between its marks, so its centre is a mean and needn't be a level. Weight in a distant band can pull a mark far out, and the centre too.", "The shares of the highest filled and the lowest empty state are means over any states that are degenerate with them. Those within 0.3 eV can differ, since a flatter band nearby can outweigh that state.", "These states are calculated without spin–orbit coupling, which would split Br 4p, Hg 5d and I 5p.", "The remaining notes are on the crystal's structure and ground state.", "The gap of a halide in r²SCAN+rVV10 is typically 25 to 35% too narrow, by our tests.", "With spin–orbit coupling a gap in r²SCAN+rVV10 is usually too narrow, so it needn't be nearer the real one than the gap without."], "caution": "Some of these results are doubtful; see the notes after them.", "values": {"filled_shells": {"K 3p": {"electrons_per_atom": 6.0, "centre_eV": -12.47, "lower_mark_eV": -12.6, "upper_mark_eV": -12.3}, "Hg 5d": {"electrons_per_atom": 10.0, "centre_eV": -5.65, "lower_mark_eV": -5.8, "upper_mark_eV": -4.9}, "I 5p": {"electrons_per_atom": 5.6, "centre_eV": -0.92, "lower_mark_eV": -2.6, "upper_mark_eV": -0.2}, "Br 4p": {"electrons_per_atom": 5.7, "centre_eV": -1.21, "lower_mark_eV": -2.7, "upper_mark_eV": -0.3}}, "shares_within_0.3_eV_of_the_valence_band_top_percent": {"I 5p": 84, "Br 4p": 12, "Hg 5d": 3, "the rest": 1}, "shares_within_0.3_eV_of_the_conduction_band_bottom_percent": {"I 5p": 35, "Br 4p": 8, "the rest": 57}, "shares_of_the_highest_filled_state_percent": {"I 5p": 77, "Br 4p": 19, "Hg 5d": 3, "the rest": 1}, "shares_of_the_lowest_empty_state_percent": {"I 5p": 30, "Br 4p": 7, "the rest": 63}}, "structure": {"cell": {"a": 11.467, "b": 11.538, "c": 8.358}, "sites": [["K", "4a", 0, 0, -0.0009], ["K", "4b", 0.25, 0.1966, 0.5], ["Hg", "4b", 0.25, 0.2795, 0.9956], ["I", "4b", 0.25, 0.4459, 0.2375], ["I", "8c", 0.0477, 0.278, 0.8091], ["Br", "4b", 0.25, 0.0715, 0.1587]], "relaxed_in": "r²SCAN+rVV10", "starting_structure": "a calculated one, made by putting other elements into a structure from the Materials Project or the Crystallography Open Database and relaxing it with the learned potential PET-OMat"}, "ground_state": {"method": "r²SCAN+rVV10", "program": "our DFT code", "energy_above_hull_meV_per_atom": 4, "magnetic_order": "none"}, "notes_on_the_results": {"notes": ["The highest energy at which K 3p holds most of the states is −12.25 eV, and the next band begins 0.65 eV above that.", "The rest of the states lies in shells that aren't named, such as most elements' outer s, or in no orbital, as between the atoms. At the conduction-band bottom it is so large that the named shells are a poor description. Most metals' empty p shells aren't projected on, so their neighbours' counts and shares take in part of that weight."]}, "run_times": {"this_property": ["Our DFT code, r²SCAN+rVV10 single point with density of states (14 atoms, 48 k-points, 320-point k-mesh for the density of states): 93 s on 16 vCPUs (Intel Xeon)."]}}